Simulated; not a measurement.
{"formula": "Ni2Pt6Al", "space_group": "C2/m", "property": "Bader charges", "method": {"name": "r²SCAN, with Bader's analysis of the density", "program": "our DFT code", "known_error": "In our tests on over 100 crystals, our DFT code's and VASP's mean charges of an element differed by 0.01 e in the median, and by about 0.3 e at most, in perchlorates, where our DFT code's match a calculation with all the electrons."}, "notes": ["Sites are numbered by element in the order of the structure's list, and are given only where an element's atoms differ by 0.05 e or more.", "A Bader charge is not an oxidation state: in a salt it's usually smaller, and in an alloy it also counts how the atoms share the space.", "Our own script averages the atoms' charges, and gives any maximum of the density on a bond between two like atoms of a non-metal or metalloid to those atoms.", "Electrons between the atoms, as in an electride, count as an atom's unless the density has a maximum there.", "The values leave out spin–orbit coupling.", "The remaining notes are on the crystal's structure and ground state.", "r²SCAN can give a metal moments that are too large, or that the real one lacks, and can choose the wrong order."], "values": {"mean_charges_e": {"Ni": 0.44, "Pt": -0.52, "Al": 2.21}, "charges_of_unlike_sites_e": {"Pt1": -0.52, "Pt2": -0.18, "Pt3": -0.85}, "mean_basin_volumes_Å3": {"Ni": 10.1, "Pt": 17.1, "Al": 4.8}}, "structure": {"cell": {"a": 8.441, "b": 3.891, "c": 8.059, "beta": 105.44}, "sites": [["Ni", "4i", 0.3252, 0, 0.7702], ["Pt", "4i", 0.0052, 0, 0.3158], ["Pt", "4i", 0.3361, 0, 0.4461], ["Pt", "4i", 0.3389, 0, 0.0999], ["Al", "2a", 0, 0, 0]], "relaxed_in": "r²SCAN", "starting_structure": "a calculated one from the Alexandria database"}, "ground_state": {"method": "r²SCAN", "program": "our DFT code", "energy_above_hull_meV_per_atom": 30, "magnetic_order": "ferromagnetic"}, "notes_on_the_results": {"notes": ["The remaining notes are on the crystal's structure and ground state.", "Another structure of this formula, one from Alexandria in space group P4_2/mnm, lies 19 meV per atom below the crystal."]}, "run_times": {"this_property": ["Our DFT code, r²SCAN single point with Bader charges (9 atoms, 784 k-points, spin-polarised): 66 s on 16 vCPUs (AMD EPYC)."]}}